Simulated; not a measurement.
{"formula": "Cd2SiO4", "space_group": "Fddd", "property": "the elastic constants, and the bulk, shear and Young's moduli", "method": {"name": "small strains, starting from the crystal as relaxed in optB86b-vdW", "program": "VASP 6.6.1", "run_in": "optB86b-vdW", "as_run": ["VASP strained the relaxed crystal, in optB86b-vdW."], "by_quantity": ["bulk modulus: optB86b-vdW, Hill's mean"], "in_general": "The cell is strained slightly along each independent direction, its atoms are relaxed, and the elastic constants are read from the stresses, in the ground state's own method and magnetic order. The moduli are Hill's means for a dense polycrystal at 0 K. They say how a perfect crystal gives at first, and nothing of when it yields or breaks. Our DFT code, VASP or ABINIT gives the forces and stresses, and our own scripts fit the constants to them. Outside our DFT code they also relax the atoms, and they correct VASP's stress for its cutoff."}, "notes": ["VASP strained the relaxed crystal, in optB86b-vdW."], "values": {"bulk_modulus_in_GPa": 121, "shear_modulus_in_GPa": 41, "Young's_modulus_in_GPa": 111}, "structure": {"origin_choice": 2, "cell": {"a": 6.035, "b": 9.841, "c": 11.912}, "sites": [["Cd", "16f", 0.125, 0.4415, 0.125], ["Si", "8a", 0.125, 0.125, 0.125], ["O", "32h", 0.0305, 0.27, 0.4493]], "relaxed_in": "optB86b-vdW", "starting_structure": "a calculated one from the Materials Project"}, "notes_on_the_results": {"notes": ["Elastic constants in GPa (atoms relaxed under strains of about 1%, x along a and y in the plane of a and b): C₁₁ = 183, C₁₂ = 66.3, C₁₃ = 130, C₂₂ = 153, C₂₃ = 78.6, C₃₃ = 268, C₄₄ = 21.2, C₅₅ = 52.2, C₆₆ = 39.1.", "A polycrystal, by Hill's mean: bulk modulus 121 GPa, shear modulus 41.2 GPa, Young's modulus 111 GPa, Poisson's ratio 0.35."]}, "run_times": {"this_calculation": ["The learned potential PET-OMat, finite-difference Hessian to precondition DFT's relaxation, 7 runs (14 atoms): 8 to 13 s each on 4 vCPUs (AMD EPYC), summing to 75 s.", "VASP, optB86b-vdW relaxation in a fixed cell for the elastic constants, 7 runs (14 atoms, 5×5×5 k-mesh): from 2.4 min (2 steps) to 7.0 min (3 steps) on 16 vCPUs, summing to 32 min.", "Together these used 8.6 vCPU-hours."]}}